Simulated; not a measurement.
{"material": "amorphous SiO₂/largely crystalline HfO₂ with an oxide layer of Sc, at 10.9×10¹⁴ cations/cm²", "family": "thinner and thicker dipole layers between amorphous silica and largely crystalline hafnia", "design": {"dopant": "Sc", "codopant": null, "share": 50, "cations": 12}, "added_cations_1e14_per_cm2": {"Sc": 10.88}, "method": "Learned potentials made this structure. NEP89 quenched the two films, and PET-MAD relaxed them, and then, with every mass set to 25 u, melted the middle of the stack at 5000 K, held it at 3200 K for 4.5 ps, cooled it to 1400 K in 9 ps and then to 100 K, and relaxed it. r²SCAN at 500 eV (PAW, Γ point, dipole correction) then relaxed it for up to 12 steps, towards 0.12 eV/Å. Atoms tagged 0 stayed where the potentials put them, and those tagged 2 moved as one body. The undoped stacks' and crystalline oxides' values were calculated beforehand in the DFT code, with the same PAW files. A threshold shift is the vacuum step of a blank, which is the same stack with a layer of HfO₂, less this stack's. The blank's layer has as many cations as this one. What HSE06 adds to the blank is taken from a blank with eight. No cell was tested for whether bonds still join the silica to the hafnia.", "check_against_measurements": "At this dose the method failed its check. With La, Al and Y, mean shifts from the blank were 0.37 V off, where predicting no shift gives 0.29, though the three came out in the measured order. From the stack with no layer, which wasn't the check's zero, they were 0.20 V off. The measured values were interpolated or scaled from other doses, and the other elements and quantities are unchecked at this one. Measured with Sc alone, in other stacks: −0.05 V for a whole film of its oxide, with fixed charge taken out (Adachi et al., ECS Transactions 11(4), 157, 2007).", "limits": "There is no silicon channel, gate metal or fixed charge, and the layer was put at the interface by hand. The potentials have no explicit long-range electrostatics. PET-MAD's energies favour large dipoles more than r²SCAN's do, so it probably exaggerates differences between layers. The slab's free faces can set its gap. The melt's height is fixed by an assumed volume for each oxide, which the added thickness mostly repeats.", "note": "This is one small glass. Its step scatters from glass to glass by 0.6 to 1.2 V, depending on the layer, so only the mean of many is a prediction. A state's shares are as the DFT code divides it among the atoms, and another division would give other shares.", "zero_of_the_shifts": "The blank only adds HfO₂ to HfO₂, which should shift nothing, yet its vacuum step lies 0.41 ± 0.05 V from that of the stack with no layer, for an unknown cause. So the zero of these shifts is unsure by about that much, and those from the blank were mostly more negative than the measured ones. This layer's mean shift is negative from the blank and positive from the stack with no layer, so the calculation doesn't show which way it moves a threshold.", "threshold_shift_of_all_cells_V": {"mean": -0.152, "standard_error": 0.078, "cells": 127, "mean_from_the_stack_with_no_layer": 0.263}, "r2SCAN": {"vacuum_step_hafnia_less_silica_eV": -1.372, "slab_gap_eV": 4.045, "highest_filled_state_shares": {"O": 0.95, "Si": 0.0, "Hf": 0.05, "Sc": 0.0}, "lowest_empty_state_shares": {"O": 0.4, "Si": 0.01, "Hf": 0.09, "Sc": 0.49}, "threshold_shift_V": -0.699, "largest_force_left_eV_per_angstrom": 0.09, "dopants": {"Sc": {"effective_coordination_number": 4.59, "oxygen_bond_angstrom": 2.059, "share_of_its_oxygens_on_Si": 0.46, "share_of_its_oxygens_on_Hf": 0.49}}, "Si_O_Si_bridges": 40, "oxygens_on_one_Si": 16, "O_O_bonds": 0}, "structure_from_the_learned_potentials": {"cell_angstrom": [10.5, 10.5, 30.0], "elements": "O O O Si O O Si Si O O O O O O Si O O Si Si O O O Si O O Si Si Si Si O O O Si Si O O O O O O O O O Si O Si O O O O O O Si Si Si O Si O Si O Si O O Si O Si Si O O O O O O O Hf Hf O O O Hf O O O Hf O Hf Hf O O O O Hf O Hf O O Hf O Hf O Hf O O Hf O Hf O O O O O O Hf O O O O Hf Hf Hf O O O O O Hf O Hf O O O Hf Hf Hf O O Hf O Hf O O O O O O Sc O O O Sc O Sc O O O Sc O O O Sc O O O O O Sc O O Sc Sc Sc Sc Sc Sc", "tags": "010101000100110001111001111100000010100001110011001100111000000011110011212111122111122221111111211112222122122221112211222111121211211221221121111111111111111111111111111111", "positions_angstrom": [[1.491, 1.993, 8.874], [2.269, 4.508, 10.119], [9.067, 2.102, 5.368], [8.308, 8.551, 16.004], [9.126, 8.83, 7.526], [2.679, 7.33, 10.081], [10.117, 4.784, 8.25], [3.852, 3.66, 6.537], [1.049, 8.034, 7.593], [4.968, 8.627, 10.223], [8.272, 7.332, 5.526], [5.706, 0.946, 8.095], [7.364, 2.044, 9.897], [0.349, 10.13, 9.101], [5.2, 6.271, 7.152], [8.322, 10.027, 5.331], [3.523, 3.583, 8.097], [0.656, 0.968, 9.925], [2.649, 5.92, 10.914], [0.383, 3.81, 12.314], [6.889, 5.681, 13.374], [2.605, 4.09, 5.625], [10.39, 8.672, 8.528], [3.035, 9.059, 13.083], [8.714, 3.738, 14.068], [8.396, 2.2, 11.14], [6.446, 8.965, 10.743], [10.492, 5.128, 11.391], [1.323, 4.971, 5.999], [8.034, 4.657, 5.722], [4.728, 7.453, 6.146], [4.507, 6.543, 8.599], [7.152, 0.854, 8.846], [3.943, 8.838, 6.442], [1.44, 0.513, 11.383], [4.949, 4.838, 6.447], [10.154, 4.724, 9.842], [9.481, 3.463, 7.546], [6.614, 1.457, 5.649], [8.233, 0.871, 7.627], [0.058, 4.29, 5.26], [7.184, 9.996, 9.725], [1.25, 6.116, 11.71], [3.923, 7.895, 9.246], [1.112, 4.947, 7.628], [1.286, 8.006, 5.98], [9.849, 1.746, 10.505], [3.449, 2.389, 10.615], [4.82, 10.1, 6.015], [6.773, 6.34, 7.413], [8.18, 3.783, 11.54], [9.945, 7.769, 9.799], [9.26, 3.594, 5.929], [5.319, 1.043, 6.505], [2.708, 3.092, 9.377], [9.281, 6.147, 11.822], [2.088, 10.349, 12.773], [9.29, 6.03, 7.61], [9.034, 8.709, 5.901], [0.013, 8.662, 5.252], [8.076, 6.075, 6.529], [2.578, 8.879, 5.591], [1.52, 6.485, 5.502], [8.101, 0.973, 6.004], [7.386, 9.339, 17.07], [9.022, 7.624, 11.148], [7.568, 4.269, 12.986], [6.954, 4.242, 16.116], [3.565, 8.89, 8.021], [4.25, 2.17, 6.109], [6.262, 9.61, 12.255], [2.762, 5.913, 18.805], [6.917, 5.448, 24.042], [3.181, 1.029, 13.169], [4.205, 5.686, 24.142], [4.6, 9.185, 20.421], [5.958, 0.33, 20.696], [4.584, 1.539, 17.56], [8.328, 7.857, 19.704], [4.322, 1.783, 24.181], [8.229, 0.334, 24.184], [5.09, 3.517, 20.683], [7.809, 4.028, 21.085], [9.596, 9.27, 20.35], [9.946, 8.802, 15.976], [6.986, 7.376, 23.355], [1.423, 3.642, 22.572], [5.283, 7.398, 24.575], [0.003, 3.566, 24.161], [9.193, 0.492, 19.44], [2.945, 8.807, 19.209], [3.66, 5.76, 16.88], [5.996, 0.751, 14.863], [1.796, 0.003, 18.921], [8.276, 1.421, 21.846], [5.277, 7.192, 20.003], [9.579, 9.156, 23.977], [2.682, 6.764, 21.23], [4.056, 5.322, 20.364], [1.865, 10.458, 16.71], [8.684, 2.307, 20.094], [8.046, 8.134, 24.748], [8.332, 6.259, 22.211], [9.195, 5.185, 23.735], [5.712, 2.032, 22.748], [5.067, 1.796, 19.612], [2.736, 2.192, 23.099], [4.915, 5.473, 22.327], [0.952, 10.255, 20.742], [2.351, 5.098, 23.579], [3.0, 0.075, 24.341], [8.504, 9.089, 22.266], [6.407, 3.954, 22.593], [0.066, 5.536, 15.458], [3.365, 9.553, 22.039], [3.47, 0.659, 19.939], [10.278, 6.845, 24.221], [4.194, 9.012, 23.811], [6.693, 7.695, 18.504], [0.028, 6.898, 16.766], [4.652, 3.733, 24.656], [5.513, 0.093, 24.301], [8.04, 3.373, 23.64], [0.19, 6.029, 18.592], [0.082, 7.349, 20.952], [9.096, 5.725, 20.383], [7.049, 2.447, 18.838], [9.406, 1.878, 23.518], [4.319, 9.396, 15.471], [0.227, 0.428, 24.129], [5.648, 6.619, 17.146], [6.608, 4.248, 18.011], [6.849, 0.193, 22.675], [1.594, 7.36, 19.587], [0.398, 8.823, 18.685], [2.898, 7.426, 24.037], [1.708, 0.296, 22.608], [2.321, 4.077, 20.675], [1.315, 6.903, 22.83], [5.82, 8.847, 22.408], [0.347, 1.97, 22.02], [0.014, 5.116, 22.097], [0.857, 8.872, 22.944], [5.474, 9.364, 18.561], [3.963, 5.686, 11.786], [5.54, 10.393, 16.742], [6.244, 3.298, 13.293], [8.347, 7.017, 16.675], [9.322, 8.855, 12.138], [2.55, 2.163, 16.656], [1.021, 10.142, 13.998], [2.344, 2.715, 12.212], [9.947, 3.799, 19.604], [8.729, 0.548, 14.909], [4.702, 4.524, 18.374], [0.072, 0.412, 15.549], [7.544, 8.357, 14.602], [2.455, 4.142, 16.902], [4.594, 5.71, 15.073], [0.278, 3.929, 14.398], [8.079, 1.324, 12.478], [2.874, 3.783, 13.692], [7.586, 5.642, 18.952], [0.808, 2.278, 15.429], [7.423, 7.675, 10.784], [1.374, 4.056, 18.878], [2.122, 7.256, 16.435], [1.617, 2.046, 18.399], [6.678, 6.124, 15.345], [2.452, 8.959, 15.33], [4.789, 10.221, 13.606], [8.128, 9.858, 13.256], [7.44, 2.077, 14.476], [4.601, 4.708, 13.348]]}, "structure_after_r2SCAN": {"cell_angstrom": [10.5, 10.5, 30.0], "elements": "O O O Si O O Si Si O O O O O O Si O O Si Si O O O Si O O Si Si Si Si O O O Si Si O O O O O O O O O Si O Si O O O O O O Si Si Si O Si O Si O Si O O Si O Si Si O O O O O O O Hf Hf O O O Hf O O O Hf O Hf Hf O O O O Hf O Hf O O Hf O Hf O Hf O O Hf O Hf O O O O O O Hf O O O O Hf Hf Hf O O O O O Hf O Hf O O O Hf Hf Hf O O Hf O Hf O O O O O O Sc O O O Sc O Sc O O O Sc O O O Sc O O O O O Sc O O Sc Sc Sc Sc Sc Sc", "tags": "010101000100110001111001111100000010100001110011001100111000000011110011212111122111122221111111211112222122122221112211222111121211211221221121111111111111111111111111111111", "positions_angstrom": [[1.491, 1.993, 8.874], [2.229, 4.496, 10.099], [9.067, 2.102, 5.368], [8.208, 8.754, 15.804], [9.126, 8.83, 7.526], [2.613, 7.348, 9.996], [10.117, 4.784, 8.25], [3.852, 3.66, 6.537], [1.049, 8.034, 7.593], [4.955, 8.616, 10.207], [8.272, 7.332, 5.526], [5.706, 0.946, 8.095], [7.309, 2.083, 9.849], [0.314, 10.147, 9.067], [5.2, 6.271, 7.152], [8.322, 10.027, 5.331], [3.523, 3.583, 8.097], [0.61, 1.0, 9.865], [2.618, 5.94, 10.824], [0.393, 3.871, 12.291], [6.834, 5.807, 13.146], [2.605, 4.09, 5.625], [10.39, 8.672, 8.528], [2.949, 9.124, 12.928], [8.626, 3.863, 13.913], [8.381, 2.295, 11.038], [6.444, 8.959, 10.684], [10.497, 5.181, 11.367], [1.323, 4.971, 5.999], [8.034, 4.657, 5.722], [4.728, 7.453, 6.146], [4.507, 6.543, 8.599], [7.152, 0.854, 8.846], [3.943, 8.838, 6.442], [1.387, 0.572, 11.29], [4.949, 4.838, 6.447], [10.152, 4.766, 9.835], [9.481, 3.463, 7.546], [6.614, 1.457, 5.649], [8.233, 0.871, 7.627], [0.058, 4.29, 5.26], [7.213, 9.983, 9.686], [1.266, 6.149, 11.683], [3.909, 7.89, 9.23], [1.112, 4.947, 7.628], [1.286, 8.006, 5.98], [9.812, 1.811, 10.404], [3.458, 2.405, 10.61], [4.82, 10.1, 6.015], [6.773, 6.34, 7.413], [8.2, 3.888, 11.387], [9.956, 7.768, 9.797], [9.26, 3.594, 5.929], [5.319, 1.043, 6.505], [2.707, 3.083, 9.37], [9.299, 6.201, 11.835], [2.001, 10.415, 12.659], [9.29, 6.03, 7.61], [9.034, 8.709, 5.901], [0.013, 8.662, 5.252], [8.076, 6.075, 6.529], [2.578, 8.879, 5.591], [1.52, 6.485, 5.502], [8.101, 0.973, 6.004], [7.298, 9.55, 16.856], [9.006, 7.658, 11.124], [7.533, 4.398, 12.795], [6.833, 4.477, 15.798], [3.565, 8.89, 8.021], [4.25, 2.17, 6.109], [6.258, 9.671, 12.149], [2.711, 6.201, 18.474], [6.837, 5.747, 23.707], [3.08, 1.072, 13.135], [4.125, 5.984, 23.807], [4.53, 9.463, 20.122], [5.862, 0.641, 20.359], [4.465, 1.751, 17.23], [8.265, 8.111, 19.391], [4.242, 2.081, 23.846], [8.149, 0.632, 23.849], [5.044, 3.816, 20.388], [7.766, 4.29, 20.77], [9.517, 9.554, 20.015], [9.832, 8.987, 15.719], [6.906, 7.674, 23.02], [1.343, 3.94, 22.238], [5.203, 7.697, 24.24], [-0.077, 3.864, 23.826], [9.117, 0.768, 19.064], [2.872, 9.099, 18.917], [3.544, 5.96, 16.573], [5.906, 0.88, 14.611], [1.731, 0.295, 18.624], [8.211, 1.692, 21.501], [5.188, 7.442, 19.723], [9.499, 9.454, 23.642], [2.61, 7.041, 20.908], [3.976, 5.591, 20.05], [1.823, 10.664, 16.446], [8.582, 2.577, 19.739], [7.966, 8.432, 24.413], [8.252, 6.557, 21.876], [9.115, 5.484, 23.4], [5.632, 2.33, 22.413], [4.961, 2.106, 19.286], [2.656, 2.49, 22.765], [4.835, 5.771, 21.992], [0.852, 10.547, 20.417], [2.271, 5.396, 23.244], [2.92, 0.373, 24.006], [8.424, 9.387, 21.932], [6.327, 4.252, 22.258], [-0.107, 5.708, 15.31], [3.273, 9.841, 21.71], [3.373, 0.979, 19.649], [10.198, 7.144, 23.886], [4.114, 9.31, 23.476], [6.621, 7.893, 18.243], [-0.088, 7.12, 16.546], [4.572, 4.031, 24.321], [5.433, 0.391, 23.966], [7.96, 3.671, 23.305], [0.115, 6.28, 18.358], [0.019, 7.662, 20.644], [9.033, 5.989, 20.067], [6.932, 2.741, 18.502], [9.326, 2.176, 23.183], [4.274, 9.49, 15.279], [0.147, 0.726, 23.794], [5.587, 6.708, 16.944], [6.469, 4.556, 17.687], [6.769, 0.491, 22.341], [1.536, 7.645, 19.281], [0.321, 9.086, 18.361], [2.818, 7.724, 23.702], [1.628, 0.594, 22.273], [2.242, 4.359, 20.341], [1.235, 7.201, 22.495], [5.74, 9.145, 22.073], [0.265, 2.275, 21.684], [-0.067, 5.404, 21.751], [0.777, 9.17, 22.609], [5.387, 9.583, 18.285], [3.975, 5.746, 11.617], [5.442, 10.582, 16.506], [6.231, 3.408, 13.059], [8.231, 7.23, 16.484], [9.279, 8.92, 12.076], [2.527, 2.395, 16.299], [0.907, 10.225, 13.845], [2.359, 2.806, 12.209], [9.87, 4.026, 19.23], [8.627, 0.709, 14.802], [4.538, 4.641, 18.06], [-0.007, 0.57, 15.394], [7.406, 8.507, 14.428], [2.328, 4.38, 16.546], [4.524, 6.045, 14.781], [0.09, 4.067, 14.315], [8.062, 1.446, 12.38], [3.096, 3.765, 13.656], [7.485, 5.881, 18.693], [0.747, 2.407, 15.166], [7.412, 7.664, 10.741], [1.294, 4.291, 18.548], [1.994, 7.434, 16.176], [1.562, 2.308, 18.047], [6.575, 6.411, 15.074], [2.375, 9.122, 15.134], [4.728, 10.273, 13.43], [8.091, 10.013, 13.124], [7.337, 2.222, 14.332], [4.671, 4.846, 13.185]]}, "run_times": ["melt and quench of 2 cells with the learned potential PET-MAD, 64 runs (174 atoms): 2,165 to 7,647 s each on 4 vCPUs (AMD EPYC, Intel Xeon).", "r²SCAN relaxation, 128 runs (174 atoms): 92 to 1,336 s each on 16 vCPUs (AMD EPYC, Intel Xeon).", "HSE06 single point, 4 runs (174 atoms): 486 to 856 s each on 16 vCPUs (AMD EPYC, Intel Xeon)."]}